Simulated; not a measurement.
{"formula": "VRhPt4", "space_group": "Cmc2_1", "property": "orbital make-up of the electronic states", "method": {"name": "r²SCAN, with Löwdin's projections of the states", "program": "our DFT code", "known_error": "In our tests on 61 crystals, our DFT code and VASP agreed within 0.05 eV on a centre and 1 point on a share nine times in ten, but another choice of orbitals often changes a share by 10 to 60% of itself, and typically moves a centre by 0.1 eV, or by 0.3 for an early metal's d and 0.7 for a metal's p."}, "notes": ["Our DFT code projects the states on free atoms' orbitals, made orthogonal by Löwdin's method, and our own script averages over energy, so counts and shares are approximate.", "A shell's centre is the mean energy of the middle 80% of its filled states, over all its element's atoms, and its marks are the means around their 10% and 90% points. Its count includes its share of the bonds, so a formally empty shell has one too.", "Energies are from the Fermi level, and states are counted down to −12 eV, or −17 for V 3d. A shell may have gaps between its marks, so its centre is a mean and needn't be a level. Weight in a distant band can pull a mark far out, and the centre too.", "Densities of states are of both spins, and are converged to about 5%, except beside narrow peaks and in dips. Those at the Fermi level are averaged over about 0.1 eV, so beside a steep edge they take in its tail.", "The rest of the states lies in shells that aren't named, such as most elements' outer s, or in no orbital, as between the atoms. Most metals' empty p shells aren't projected on, so their neighbours' counts and shares take in part of that weight.", "These states are calculated without spin–orbit coupling, which would split Pt 5d."], "caution": "The crystal's structure or ground state is in some doubt; see the notes after the results.", "values": {"filled_shells": {"V 3d": {"electrons_per_atom": 3.7, "centre_eV": -2.46, "lower_mark_eV": -5.6, "upper_mark_eV": -0.5}, "Rh 4d": {"electrons_per_atom": 8.2, "centre_eV": -2.92, "lower_mark_eV": -5.8, "upper_mark_eV": -0.7}, "Pt 5d": {"electrons_per_atom": 8.9, "centre_eV": -3.8, "lower_mark_eV": -6.3, "upper_mark_eV": -1.1}}, "states_at_the_fermi_level_per_eV_per_atom": 0.79, "mean_states_per_eV_per_atom_in_ranges_from_the_fermi_level": {"−1.5 to 0 eV": 1.04, "−0.3 to 0 eV": 0.85, "0 to 0.3 eV": 0.78, "0 to 1.5 eV": 1.03}, "shares_at_the_fermi_level_percent": {"Pt 5d": 51, "Rh 4d": 21, "V 3d": 19, "the rest": 9}, "states_at_the_fermi_level_per_eV_per_atom_of_its_element": {"V 3d": 0.89, "Rh 4d": 0.99, "Pt 5d": 0.61}}, "structure": {"cell": {"a": 3.831, "b": 11.724, "c": 7.797}, "sites": [["V", "4a", 0, 0.1709, 0], ["Rh", "4a", 0, 0.3321, 0.2646], ["Pt", "4a", 0, 0.0021, 0.7574], ["Pt", "4a", 0, 0.173, 0.5077], ["Pt", "4a", 0, 0.3308, 0.7517], ["Pt", "4a", 0, 0.4956, 0.5075]], "relaxed_in": "r²SCAN", "starting_structure": "a calculated one from the Alexandria database"}, "ground_state": {"method": "r²SCAN", "program": "our DFT code", "energy_above_hull_meV_per_atom": 12, "magnetic_order": "ferrimagnetic", "kind_of_order_is_decided_in_this_method": false}, "notes_on_the_results": {"notes": ["Within 1.5 eV of the Fermi level the density of states, per eV and atom and averaged over about 0.1 eV, is highest (1.31) at −1.00 eV. Within 1.5 eV of the Fermi level it is lowest (0.75) at +0.10 eV.", "The remaining notes are on the crystal's structure and ground state.", "DFT often gives a metal weak moments that the real one lacks, so this one's may not be real.", "Spin–orbit coupling takes the ground state's largest spin moment from 0.63 to 0.41 μB."]}, "run_times": {"this_property": ["Our DFT code, r²SCAN single point with density of states, 2 runs (12 atoms, 500 k-points, 2,916-point k-mesh for the density of states, spin-polarised): 5.3 to 6.2 min each on 16 vCPUs (AMD EPYC)."]}}